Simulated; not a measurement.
{"formula": "V2Se9", "space_group": "C2/c", "property": "vacancy", "of": {"defect": "Se vacancy", "site": ["Se", "8f", 0.0599, 0.1512, 0.9609], "charge": 0}, "method": {"name": "r²SCAN+rVV10 supercell, relaxed in a fixed cell", "program": "dft", "known_error": "In 25 pure metals the vacancy's energy was 0.3 eV from the measured one on average and up to 1.1 eV off, and five vacancies other than O's in compounds with a gap were 0.2 to 1.1 eV too low; no alloy or metallic compound was checked, and of magnetic compounds only two oxides, whose O vacancies were 0.3 and 0.9 eV too high."}, "notes": ["It is in an antiferromagnetic supercell of 88 atoms that repeats every 12.9 Å.", "In the compound the chemical potential of Se is at most its element's, and wherever it is lower, the vacancy costs less by as much.", "Only the neutral defect was calculated, though in a crystal with a gap a charged one may cost less.", "An element's sites are numbered in the order in which the structure lists them.", "The remaining notes are on the crystal's structure and ground state.", "Without a U, the gap in r²SCAN+rVV10 of a compound with moments on an open d shell can be several times too narrow.", "r²SCAN+rVV10 can choose the wrong magnetic order, or give one to a crystal that really has none."], "caution": "Some of these results are doubtful; see the notes after them.", "values": {"formation_energy_with_its_atom_put_in_its_element_eV": 0.6, "the_same_with_no_atom_moved_eV": 1.46, "element_as": "trigonal Se (space group P3_121)", "change_of_net_moment_muB": 0.0}, "structure": {"cell": {"a": 10.705, "b": 12.461, "c": 8.146, "beta": 94.73}, "sites": [["V", "8f", 0.126, 0.2328, 0.4117], ["Se", "4e", 0, 0.0852, 0.25], ["Se", "8f", 0.0599, 0.1512, 0.9609], ["Se", "8f", 0.1011, 0.3109, 0.1093], ["Se", "8f", 0.1658, 0.341, 0.676], ["Se", "8f", 0.2396, 0.4139, 0.4441]], "relaxed_in": "r²SCAN+rVV10", "starting_structure": "a guess, made by putting other elements into another crystal's structure, and relaxing or resizing it with learned potentials"}, "ground_state": {"method": "r²SCAN+rVV10", "program": "dft", "energy_above_hull_meV_per_atom": 0, "magnetic_order": "antiferromagnetic"}, "notes_on_the_results": {"notes": ["Those differ slightly, which adds to the error of any difference between the runs, and can by itself fail a check.", "Of the sites that DFT relaxed, the cheapest is Se2.", "Relaxing moves the nearest atoms: 2 Se by 0.37 to 1.01 Å inwards; 1 V by 0.16 Å outwards. The only distance that shortens by 0.4 Å or more, to under 3.6 Å, is Se–Se, from 3.26 to 2.32 Å.", "The crystal's gap in r²SCAN+rVV10 is 0.89 eV, and the vacancy leaves 1.0 empty states in it, about 0.6 eV above the valence band.", "A learned potential (PET-OMat) gave DFT its first guesses. It also pushed the atoms around this vacancy to look for other minima, and the lowest that it reached in that way led DFT to the form that counts. Such a search can miss a still lower one. Also relaxed: another Se2 from a pushed guess, at the same energy (its largest move is Se's 1.06 Å and its shortest new contact is Se–Se at 2.32 Å); Se3, at the same energy (its largest move is Se's 1.36 Å and its shortest new contact is Se–V at 2.68 Å); another Se3, at the same energy (its largest move is Se's 1.38 Å and its shortest new contact is Se–V at 2.67 Å); Se1, 0.06 eV higher; Se4, 0.16 eV higher; another Se4, 0.16 eV higher; Se5, 0.16 eV higher; another Se5, 0.16 eV higher; another Se2 from the undistorted crystal, 0.34 eV higher; Se2 from the undistorted crystal, 0.34 eV higher; another Se2 from its first guess, 0.69 eV higher; Se2 from its first guess, 0.69 eV higher. The calculation didn't finish for a second starting structure for Se1, which might be lower.", "The remaining notes are on the crystal's structure and ground state.", "The crystal's relaxation began in space group P-1 with 22 atoms in the primitive cell, and ended within 0.03 Å of the higher symmetry of space group C2/c."]}, "run_times": {"this_property": ["The learned potential PET-OMat, relaxations of a supercell with a vacancy (87 atoms, 9 defect positions): 2.9 min on 16 vCPUs (Intel Xeon).", "r²SCAN+rVV10 relaxation in a fixed cell, 19 runs (8 k-points, spin-polarised): from 4.5 min (87 atoms, 8 steps) to 21 min (87 atoms, 12 steps) on 16 vCPUs, summing to 3.0 h.", "r²SCAN+rVV10 relaxation in a fixed cell, unfinished (87 atoms, 8 k-points, spin-polarised): 5.2 h on 16 vCPUs (Intel Xeon).", "r²SCAN+rVV10 relaxation in a fixed cell, 2 runs (87 atoms, 8 k-points, spin-polarised): 2.7 h (9 steps) and 2.8 h (12 steps) on 16 vCPUs (Intel Xeon).", "r²SCAN+rVV10 single point, 16 runs (spin-polarised): from 28 s (44 atoms, 16 k-points) to 13 min (87 atoms, 3×3×3 k-mesh) on 16 vCPUs, summing to 82 min.", "Together these used 241 vCPU-hours.", "Its runs, timed or not, include those on the perfect crystal, but not any shared ones behind its element's energy."]}}